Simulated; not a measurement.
{"formula": "MgZr2Ge2", "space_group": "P4/mbm", "property": "optical response and colour of a metal", "method": {"name": "r²SCAN", "program": "dft", "known_error": "In our tests on 21 metals, its reflectance near 633 nm missed the measured one by 4 percentage points in the median, but by 19 to 28 in copper, TiN and AuAl₂, and in an earlier test by 38 in VN."}, "notes": ["The spectrum is that of independent particles, without local fields or spin–orbit coupling. The free electrons' damping isn't calculated, but taken as 0.1 eV. The transitions between bands are smeared by 0.1 eV, and their lifetimes, which would smooth peaks and dips, are left out.", "A reflectance is a flat surface's at normal incidence, and the colour is that of its mirror reflection in daylight. They and ε are means over polarisations. The film is free-standing and has that mean ε, and the sunlight is AM1.5G. The sphere is far smaller than the wavelength, and a value for a range is a mean over photon energy. The dip is the lowest clear local minimum from 390 to 750 nm, and its place is only rough.", "The lowest plasmon is taken as the first energy at which ε₁ rises through zero with an ε₂ under 2, or under 5 if that zero is sharp. The strongest peak of energy loss can lie far higher. Over 8 eV ε₁ often grazes zero, so the plasmon can be many eV wide, and another zero could have counted. Its energy hasn't been tested against measurement."], "structure": {"cell": {"a": 7.108, "c": 3.791}, "sites": [["Mg", "2a", 0, 0, 0], ["Zr", "4h", 0.1632, 0.6632, 0.5], ["Ge", "4g", 0.3629, 0.8629, 0]], "relaxed_in": "r²SCAN", "starting_structure": "a calculated one from the Alexandria database"}, "values": {"unscreened_plasma_energy_of_free_electrons_eV": 1.73, "least_unscreened_plasma_energy_over_polarisations_eV": 1.64, "polarisation_of_plasmon_and_onset": "along c", "lowest_plasmon_eV": 17.04, "interband_onset_eV": null, "reflectance_percent": {"450 nm": 48, "550 nm": 48, "633 nm": 49, "650 nm": 49}, "permittivity_at_633_nm": {"ε1": 8.7, "ε2": 20}, "dip_in_reflectance": {"wavelength_nm": 410, "reflectance_percent": 45}, "interband_ε2": {"0.5 eV": 40, "0.75 eV": 34, "1 eV": 31, "1.25 eV": 22, "1.5 eV": 20, "2 eV": 20, "3 eV": 16, "5 eV": 12}, "colour_CIELAB": {"L*": 75, "a*": 0, "b*": 1, "C*": 1}, "sunlight_absorbed_by_an_opaque_piece_percent": 49, "daylight_through_a_10_nm_film_percent": 23, "width_of_hyperbolic_range_eV": 0.0, "absorption_of_a_small_sphere_in_water_um2_per_um3": {"400 to 700 nm": 12, "700 to 1350 nm": 4.7}, "mean_interband_ε2_from_800_to_2500_nm": 30}, "ground_state": {"method": "r²SCAN", "program": "dft", "energy_above_hull_meV_per_atom": 76, "magnetic_order": "none"}, "notes_on_the_results": {"notes": ["The free electrons' plasma energy is 1.73 eV (1.6 across c and 1.9 along c). The plasmon is given for light polarised along c, where the crystal conducts best. That polarisation's ε₁ first rises through zero at 0.24 eV, but with an ε₂ of 62 that is too damped to count as a plasmon. The lowest zero that is sharp, or has little loss, is the plasmon at 17.04 eV.", "For light polarised along c, the ε₂ of the transitions between bands is already over 1 at 0.3 eV, the lowest energy that is looked at, so no onset is given. A clear window, in which it stays under 1 just above the plasmon, is looked for only where the plasmon lies under 5 eV.", "At 633 nm, depending on the polarisation, it reflects 52% across c and 43% along c, a contrast of 9 points.", "The absorption of a small sphere of it in water has no strong, clear peak between 0.5 and 5 eV, but rises to 44 μm² per μm³ by 5 eV. The sphere's plasmon needs ε₁ near −3.5 and a small ε₂.", "From 3.60 eV to 4.35 eV, ε₁ is negative for one polarisation and positive for another, and that is the widest of several such stretches. But to count as hyperbolic it has to be larger in size than ε₂ in both, and no such range is 0.05 eV wide. Within that stretch it comes nearest at 4.00 eV, where ε is 1.7 + 13i across c and −5.1 + 15i along c."]}, "run_times": {"this_property": ["r²SCAN single point with independent-particle optics (10 atoms, 300 k-points, 150-point k-mesh for the optics, 140 bands, k·p interpolation between the k-points): 74 s on 4 vCPUs (AMD EPYC)."]}}